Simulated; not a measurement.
{"formula": "HfO2", "space_group": "P2_1/c", "property": "point defect", "of": {"defect": "In on Hf's site"}, "method": {"name": "HSE06 supercell at one k-point, with the atoms relaxed from where r²SCAN left them after a search in PBEsol, and corrected for its size, with r²SCAN's changes of energy in a larger supercell of 144 atoms", "program": "VASP 6.6.1, with our DFT code for the band gap and the permittivities, and pydefect 0.10.1 for the correction", "known_error": "Only two deep acceptors' levels were checked, which were 0.06 and 0.13 eV deeper than measured; it binds localised holes less deeply than our study in r²SCAN, by up to 2 eV in the widest gaps; those tests had no larger supercell and no relaxation in the hybrid. This method failed a later check on impurities of many sorts, though it would have passed without the cases in Ge. It missed 11 of 52 measured levels, and we allowed at most a fifth. With each missed one put at a band edge, it was off by 17% of the gap on average, and a guess of mid-gap by 24%. That leaves out 54 more, which it hadn't settled or hadn't been run for. Of the 33 in hosts other than Ge it missed 2, and was off by 9%, against that guess's 24%."}, "notes": ["Charges from +3 to −1 were calculated, in a supercell of 72 atoms whose images lie 9.5 Å apart. There, at one mean-value k-point, away from Γ, VASP relaxed 52 defect structures with PBEsol, and then, with r²SCAN, the best at each charge that the defect held. A relaxation stops, often at its first step in the second functional, once it is predicted to gain under 4 meV more in the first or 8 meV in the second, and that gain is counted. One that runs out of steps may have up to 50 meV left. The size correction (after Kumagai and Oba) uses a static permittivity of 15 to 20 by axis.", "No charge more negative than −1 was calculated, so any level at which this In takes electrons into its own s shell is missing. This In has no valence electron left to give once the defect's charge is −1, so at +1 the further holes are on the host's atoms. Only the nearest neighbours are listed, so longer bonds may be left out.", "The remaining notes are on the crystal's structure and ground state.", "The gap in r²SCAN is typically 20 to 30% too narrow, by our tests."], "caution": "Some of these results are doubtful; see the notes after them.", "structure": {"cell": {"a": 5.115, "b": 5.181, "c": 5.296, "beta": 99.48}, "sites": [["Hf", "4e", 0.2238, 0.0419, 0.2918], ["O", "4e", 0.0519, 0.7424, 0.5216], ["O", "4e", 0.4302, 0.1667, 0.6556]], "relaxed_in": "r²SCAN", "starting_structure": "a measured one from the Crystallography Open Database"}, "values": {"host_band_gap_eV": 5.72, "stable_charges": null, "transition_levels": [{"charges": "+2/+1", "above_valence_band_eV": null, "below_conduction_band_eV": null}, {"charges": "+1/-1", "above_valence_band_eV": null, "below_conduction_band_eV": null}]}, "ground_state": {"method": "r²SCAN", "program": "our DFT code", "energy_above_hull_meV_per_atom": 0, "magnetic_order": "none"}, "notes_on_the_results": {"notes": ["VASP then relaxed the perfect cell and five of the defect's structures in HSE06, on the same lattice. The perfect cell's atoms moved by up to 0.01 Å, which gained 0.02 eV, and the defect's structures were given the same moves beforehand. The valence-band top is the perfect cell's highest level, moved by r²SCAN's step from its k-point to the true top. The gap of 5.72 eV is HSE06's by our DFT code on r²SCAN's structure, plus the 0.03 eV by which relaxing widened it at the cell's k-point. These values leave out spin–orbit coupling, which hardly changes the ground state's gap.", "With r²SCAN, VASP also relaxed the states that are stable or nearly so in a larger supercell, of 144 atoms whose images lie 12.4 Å apart, and corrected them likewise. That changed their energies by +0.07 eV at +1, 0.00 eV at 0 and 0.00 eV at −1. HSE06 wasn't run in that cell, and its energies at those charges are given the same changes.", "As the Fermi level rises through the gap, the defect's charge seems to go from +2 to +1, then −1. (+2/+1) isn't settled, and came out 0.49 eV above the valence-band top and 5.23 eV below the conduction-band bottom. (+1/−1) isn't settled: at a charge of 0, the study in r²SCAN, with self-interaction taken out, traps its hole, and the hybrid binds it less than that study does, and by under 0.6 eV if at all, starting from a structure from that study. Whatever that state's energy, the charges +1 and −1 cross 0.78 eV above the valence-band top and 4.93 eV below the conduction-band bottom, so the acceptor level is at least that deep. The charge of +1 may not be stable at all, since the state at a charge of 0 may lie lower.", "Counting from the valence-band top, the study from r²SCAN's energies, in HSE06's gap of 5.69 eV on r²SCAN's structure, has (+1/0) unsettled at 0.40 eV; (0/−1) at 0.86 eV. That study's energy at a charge of 0 isn't plain r²SCAN's, whose self-interaction tends to spread a carrier. The trapped hole's energy is taken from its orbital, as calculated in the same structure without that carrier.", "At a charge of −1, it has 7 O at 2.10 to 2.38 Å, where Hf had 7 O at 2.04 to 2.25 Å. At a charge of +1, it has 7 O at 2.09 to 2.39 Å, where Hf had 7 O at 2.04 to 2.25 Å, and one O atom has moved 1.0 Å off its site, and two O have formed a bond of 1.49 Å. At a charge of +2, with one unpaired electron and 74% of the atoms' spin on two O, it has 6 O at 2.07 to 2.34 Å, where Hf had 7 O at 2.04 to 2.25 Å (of which 1 O is now 2.56 Å away), and lies 0.3 Å off the site, and one O atom has moved 1.1 Å off its site, and two O have formed a bond of 1.34 Å.", "At a charge of +3 the run of a structure that isn't among the stable ones in r²SCAN didn't finish soundly, and is left out.", "The defect's own relaxation in HSE06 gained 0.24 eV at +2, 0.03 eV at +1 and 0.00 eV at −1. With self-interaction taken out, the study in r²SCAN traps a hole 0.86 eV from the valence-band top, at a charge of 0. Methods can differ by half an eV or more on such a carrier, even on one structure.", "These further numbers aren't settled. A state at a charge of 0 isn't counted, since a carrier is bound less than in r²SCAN with its self-interaction taken out. If it is counted, then by HSE06's own states, at +2, +1, 0 and −1, the metastable (0/−1) lies 0.56 eV above the valence-band top.", "HSE06 often makes so wide a gap too narrow, by a few tenths of an eV or, in the widest, by over 2 eV, so levels may lie further from one edge or both than is given, and one just inside the true gap may be missed.", "This defect has settled charges or levels only in r²SCAN, so no other functional confirms them. The defect wasn't calculated in DD-RSH-CAM.", "Across a series of dopants on Hf's site in this crystal, r²SCAN and HSE06 agree on the trend of the levels that both give as values. Among 7 dopants, 18 pairs of those levels have the same charges and lie at least 5% of the gap apart in some functional, and both put 18 of these pairs in the same order. That leaves out any level that one of them doesn't settle, on which they may agree less. On whether a dopant can turn positive, negative, both or neither anywhere in the gap, they agree for 7 of the 7 whose stable charges both give. DD-RSH-CAM has too few of those levels to be compared."]}, "run_times": {"this_property": ["Our DFT code, r²SCAN single point (12 atoms, 72 k-points): 15 s on 4 vCPUs (Intel Xeon).", "Our DFT code, HSE06 single point with band energies (12 atoms, 40 k-points, bands at 5 k-points): 63 s on 16 vCPUs (Intel Xeon).", "Our DFT code, r²SCAN single point with band energies (12 atoms, 126 k-points, bands at 4 k-points): 15 s on 4 vCPUs (Intel Xeon).", "Our DFT code, r²SCAN DFPT Γ-point phonons, permittivity and Born charges with their ground state (12 atoms, 72 k-points, further k-points of its own for the field's response): 29 s on 16 vCPUs (Intel Xeon).", "pydefect, finite-size charge corrections, 68 runs: 2 to 3 s each on 4 vCPUs (AMD EPYC), summing to 2.9 min.", "Its runs, timed or not, include those on the perfect crystal, and the semilocal search for the defect's structures."]}}